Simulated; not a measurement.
{"title": "Infrared bands of the groups that end hydroxylated α-Al₂O₃(0001), with 5.1 terminal OH and 5.1 bridging OH per nm²", "sort": "a face's ending", "surface": "hydroxylated α-Al₂O₃(0001), with 5.1 terminal OH and 5.1 bridging OH per nm²", "series": [{"series": "faces that are ended with OH (less)", "what_changes": "the surface", "here": "hydroxylated α-Al₂O₃(0001), with 5.1 terminal OH and 5.1 bridging OH per nm²"}], "method": {"structures": "The slab was cut from the bulk crystal, with 4 Al–O₃–Al layers, of which the lowest is held. Water was split on it, at places that were sought with the learned potential PET-MAD and ranked in r²SCAN+rVV10. Its back has the same ending, which is held too. r²SCAN+rVV10 in our DFT code relaxed the slab. The periodic cell is 12.58 by 12.58 Å at 120°, with about 10 Å of vacuum along z. For this record each method relaxed all but the 56 held atoms again, in that same cell, by our quasi-Newton optimiser on VASP's forces, to 0.015 eV/Å unless a doubt says otherwise.", "dft": "Plane-wave PAW DFT in VASP 6.6.1, with a cutoff of 520 eV, the Γ point alone, Gaussian smearing of 0.01 eV, a dipole correction, and no spin unless a note says so. A value is r²SCAN+rVV10's unless it names another method.", "vibrations": "Each method's force constants are from central differences of its forces, at ±0.03 Å, or ±0.015 Å for an H on C, N, O, F or another H. Only the atoms whose positions are listed move: the top's ending groups, and usually the atoms that hold them. The others are held in place, and atoms that a translation of the slab relates share their constants.", "bands": "A band gathers nearby modes with one assignment, and gives their summed intensity and their mean wavenumber, weighted by the intensities of r²SCAN+rVV10's modes. Another method's modes, and those with every moving H replaced by D, are matched by overlap, and left out where that is poor. Modes under 300 cm⁻¹ aren't given, nor the slab's own, nor most that are dark because like groups move out of phase. A band's coupling is the kinetic energy that the held neighbours would have as free masses, as a share of its own. It's stated from 4%, where the band is less sure, and the band is left out from 8%, or from 30% for a ligand's own motion. Some that are given still lie among the slab's own phonons, and would mix with them.", "assignments": "Our code makes the assignments, by each bond's share of the potential energy and the bends' kinetic energies. Shares are rough for bends, and for bonds in a ring or a bridge, so a name with a share under half is unsure too. “On” lists a group's bonded neighbours, and a dash says nothing of a bond's order. Symmetric and antisymmetric compare a bridge's bonds to like atoms, and otherwise the like bonds of the atom that is named first. A force constant is the Cartesian one between the bond's two atoms, along the bond, and not a valence one.", "intensities": "An intensity is the usual double-harmonic one, per mole of cells, for only the named directions of the field. The normal one is from the slope of the whole cell's dipole, so it includes the slab's screening, and is that for a field in the vacuum. The in-plane one sums both directions, from PBEsol's Born charges by perturbation theory, with no dipole correction. These are rough on so few k-points, and what their sum misses zero by is taken off the slab's own heavy atoms.", "anharmonicity": "“With anharmonicity” is an estimate for stretches of H, which takes each bond as a Morse oscillator whose exponent is from DFT's forces at ±0.06 Å, with one exponent for all of a carbon's H. It's rough for hydrogen-bonded groups."}, "known_errors": ["Against 27 measured bands of groups on oxides and nitrides, mostly as powders or films, r²SCAN+rVV10's wavenumbers (with anharmonicity for stretches of H, and otherwise harmonic) are a median 1.5% off, or 27 cm⁻¹, with 11 too high. 25 are within 6%, and the worst is 9% off. Of 24 differences of 20 cm⁻¹ or more between like bands, 19 have the right sign, and their median error is 60%. 2 more measured bands couldn't be matched with a calculated one. 1 hadn't finished, and couldn't turn the verdict. That missed our marks, which were a median of 2.5%, nine in ten within 6%, four signs in five, and differences to 50%.", "Intensities weren't checked on surfaces. In 21 measured bands of 8 small gases, r²SCAN+rVV10's are a median 18% off, and lie between 0.7 and 1.6 times the measured ones, which are themselves unsure by 10 to 20%.", "On 10 structures, letting one more shell of atoms move moved the bands above 1200 cm⁻¹ by a median of under 0.1% (at most 0.9%), and moved or split the lower ones by a median 0.7% (at most 7.4%). The former's intensities of over 10 km/mol changed by a median of under 1% (at most 87%).", "On 10 structures, a cutoff of 800 eV with finer grids (or on a metal a finer k-mesh and semicore shells) moved the bands above 1200 cm⁻¹ by a median 0.4% (at most 0.9%), and moved or split the lower ones by a median 0.2% (at most 2.1%). The former's intensities of over 10 km/mol changed by a median 3% (at most 25%).", "Wavenumbers are unscaled, and are for this one structure at rest, with its periodic images moving in phase. Overtones, Fermi resonances, line widths, temperature, other conformers and sites, and coupling to groups that are held are all left out."], "on_this_surface": {"moving_atoms": "Al₇H₁₄O₁₄", "modes_given": "45 of 105", "bands": [{"assignment": "O–H stretch of OH on Al", "at": "O169 O170 O171 O172 O173 O174 O175", "modes": 7, "harmonic_per_cm": {"r²SCAN+rVV10": 3883, "rev-vdW-DF2": 3752, "PBEsol": 3782}, "with_anharmonicity_per_cm": 3697, "harmonic_with_D_per_cm": 2828, "normal_intensity_km_per_mol": {"r²SCAN+rVV10": 180, "rev-vdW-DF2": 170, "PBEsol": 180}, "in_plane_intensity_km_per_mol": {"PBEsol": 170}, "bond_Å": {"r²SCAN+rVV10": 0.957, "rev-vdW-DF2": 0.967, "PBEsol": 0.967}, "force_constant_eV_per_Å2": 51.9}, {"assignment": "O–H stretch of OH on three Al", "at": "O148 O149 O150 O151 O152 O153 O154", "modes": 7, "harmonic_per_cm": {"r²SCAN+rVV10": 3625, "rev-vdW-DF2": 3495, "PBEsol": 3502}, "with_anharmonicity_per_cm": 3430, "harmonic_with_D_per_cm": 2638, "normal_intensity_km_per_mol": {"r²SCAN+rVV10": 160, "rev-vdW-DF2": 140, "PBEsol": 150}, "in_plane_intensity_km_per_mol": {"PBEsol": 1200}, "bond_Å": {"r²SCAN+rVV10": 0.973, "rev-vdW-DF2": 0.984, "PBEsol": 0.985}, "force_constant_eV_per_Å2": 44.4}, {"assignment": "bend of OH on three Al", "at": "O148 O149 O150 O151 O152 O153 O154", "modes": 7, "harmonic_per_cm": {"r²SCAN+rVV10": 1081, "rev-vdW-DF2": 1054, "PBEsol": 1025}, "range_per_cm": [1072, 1081], "normal_intensity_km_per_mol": {"r²SCAN+rVV10": 210, "rev-vdW-DF2": 180, "PBEsol": 200}, "in_plane_intensity_km_per_mol": {"PBEsol": 1800}}, {"assignment": "Al–O stretch of OH on Al", "at": "O169 O170 O171 O172 O173 O174 O175", "mixed_with": "motion of the slab's own bonds (9%)", "modes": 7, "harmonic_per_cm": {"r²SCAN+rVV10": 877, "rev-vdW-DF2": 847, "PBEsol": 851}, "range_per_cm": [853, 877], "harmonic_with_D_per_cm": 891, "normal_intensity_km_per_mol": {"r²SCAN+rVV10": 290, "rev-vdW-DF2": 260, "PBEsol": 230}, "in_plane_intensity_km_per_mol": {"PBEsol": 210}, "bond_Å": {"r²SCAN+rVV10": 1.703, "rev-vdW-DF2": 1.717, "PBEsol": 1.711}, "force_constant_eV_per_Å2": 23.4}, {"assignment": "bend of OH on three Al", "at": "O148 O149 O150 O151 O152 O153 O154", "share_percent": 76, "mixed_with": "antisymmetric Al–O stretch of OH on three Al (8%)", "modes": 7, "harmonic_per_cm": {"r²SCAN+rVV10": 695, "rev-vdW-DF2": 661, "PBEsol": 648}, "range_per_cm": [695, 744], "normal_intensity_km_per_mol": {"r²SCAN+rVV10": 20, "rev-vdW-DF2": 4.1, "PBEsol": 10}, "in_plane_intensity_km_per_mol": {"PBEsol": 2400}}, {"assignment": "bend of OH on Al", "at": "O169 O170 O171 O172 O173 O174 O175", "modes": 1, "harmonic_per_cm": {"r²SCAN+rVV10": 665, "rev-vdW-DF2": 672, "PBEsol": 671}, "normal_intensity_km_per_mol": {"r²SCAN+rVV10": 490, "rev-vdW-DF2": 490, "PBEsol": 500}, "in_plane_intensity_km_per_mol": {"PBEsol": 590}}, {"assignment": "antisymmetric Al–O stretch of OH on three Al", "at": "O148 O149 O150 O151 O152 O153 O154", "share_percent": 73, "mixed_with": "bend of OH on Al (11%); motion of the slab's own bonds (8%)", "modes": 9, "harmonic_per_cm": {"r²SCAN+rVV10": 630, "rev-vdW-DF2": 616, "PBEsol": 614}, "range_per_cm": [627, 651], "harmonic_with_D_per_cm": 625, "normal_intensity_km_per_mol": {"r²SCAN+rVV10": 0.0, "rev-vdW-DF2": 2.0, "PBEsol": 2.8}, "in_plane_intensity_km_per_mol": {"PBEsol": 2100}, "bond_Å": {"r²SCAN+rVV10": 1.846, "rev-vdW-DF2": 1.855, "PBEsol": 1.852}, "force_constant_eV_per_Å2": 8.5}], "strongest_left_out_for_their_coupling": ["torsion of OH on Al", "antisymmetric Al–O stretch of OH on three Al", "Al–O stretch of OH on three Al"], "agreement": "rev-vdW-DF2's wavenumbers lie a mean 2.7% below r²SCAN+rVV10's, and it agrees on the order of 3 of 4 pairs of bands 20 to 200 cm⁻¹ apart. PBEsol's wavenumbers lie a mean 3.2% below r²SCAN+rVV10's, and it agrees on the order of 3 of 4 pairs of bands 20 to 200 cm⁻¹ apart.", "positions_Å": "O148 -0.31 1.50 14.30; O149 10.47 10.84 14.30; O150 -3.91 -1.61 14.30; O151 14.06 13.95 14.30; O152 3.28 4.62 14.30; O153 6.87 7.73 14.30; O154 17.65 17.06 14.30; Al155 15.42 15.07 14.86; Al156 -2.55 -0.49 14.86; Al157 4.64 5.74 14.86; Al158 11.82 11.96 14.86; Al159 1.05 2.62 14.86; Al160 8.23 8.85 14.86; Al161 19.01 18.18 14.86; H162 2.72 4.51 15.09; H163 13.50 13.85 15.10; H164 -0.87 1.40 15.09; H165 -4.46 -1.71 15.09; H166 6.32 7.62 15.10; H167 9.91 10.73 15.10; H168 17.10 16.96 15.10; O169 4.57 5.88 16.55; O170 15.35 15.22 16.55; O171 8.17 9.00 16.55; O172 -2.62 -0.35 16.55; O173 18.94 18.33 16.55; O174 11.76 12.11 16.55; O175 0.98 2.77 16.55; H176 1.40 2.15 17.16; H177 15.77 14.60 17.16; H178 12.18 11.50 17.16; H179 -2.20 -0.96 17.16; H180 4.99 5.27 17.16; H181 8.59 8.38 17.16; H182 19.36 17.71 17.16"}, "run_times": ["r²SCAN+rVV10 relaxation in VASP, after a rough warm-up in PBEsol (182 atoms): 1,002 s on 32 vCPUs (AMD EPYC).", "r²SCAN+rVV10 force constants and dipole derivatives by finite differences in VASP, after a rough warm-up in PBEsol, 3 runs (182 atoms): 1,766 to 3,746 s each on 32 vCPUs (AMD EPYC, Intel Xeon).", "rev-vdW-DF2 relaxation in VASP, after a rough warm-up in PBEsol (182 atoms): 1,227 s on 16 vCPUs (AMD EPYC).", "rev-vdW-DF2 force constants and dipole derivatives by finite differences in VASP, after a rough warm-up in PBEsol, 3 runs (182 atoms): 1,854 to 10,628 s each on 16 vCPUs (AMD EPYC).", "PBEsol relaxation in VASP, after a rough warm-up in PBEsol (182 atoms): 1,068 s on 16 vCPUs (AMD EPYC).", "PBEsol force constants and dipole derivatives by finite differences in VASP, after a rough warm-up in PBEsol, 3 runs (182 atoms): 681 to 2,790 s each on 16 vCPUs (AMD EPYC).", "PBEsol Born charges by perturbation theory in VASP, after a rough warm-up in PBEsol (182 atoms): 8,390 s on 16 vCPUs (AMD EPYC)."]}